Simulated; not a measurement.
{"formula": "Ca2LaNbO6", "space_group": "R3", "property": "lattice thermal conductivity", "of": {"temperature_K": 300}, "method": {"name": "the phonons' Boltzmann equation with three-phonon, four-phonon and isotope scattering, and wave-like tunnelling between branches, on forces from r²SCAN", "program": "The DFT code, phono3py 4.13 and FourPhonon 1.3, with our own scripts for the force constants", "known_error": "In our test of r²SCAN near 300 K on 44 crystals that are bonded in three dimensions, it lay typically 13% above single crystals' measured values and 50% above polycrystals', and one in ten was off by a factor of 2."}, "notes": ["The crystal is taken as perfectly ordered, and any mixing of its elements on one kind of site, as in a solid solution, would usually lower the conductivity, and greatly if their masses differ widely.", "The conductivity is a mean over directions, for the perfect lattice as it is at 0 K, whether or not that survives to this temperature.", "The force constants were fitted to the forces in 142 randomly displaced supercells, with Born charges found by perturbation theory with r²SCAN.", "The strongest bonds set the cubic forces' share, which says little of a loosely held atom.", "The carriers' medians are weighted by the heat that each mode carries, and that of the free path needn't be the product of the other two. These medians follow whichever modes still carry the heat, so more scattering can raise them.", "Branches are counted from the lowest at each wavevector.", "The phonons' mesh has 1,089 wavevectors, and a listed mode's share of the heat is that of all its equivalent wavevectors together. The modes nearest Γ also stand for the longer waves that the mesh misses, so their shares, and those of the lowest frequencies, depend on the mesh.", "Tunnelling between branches is in the conductivity, and is left out of the shares of the heat and of the medians.", "An element's sites are numbered in the order in which the structure lists them.", "Wavevectors q are in the reciprocal axes of the conventional cell.", "The remaining notes are on the crystal's structure and ground state.", "The crystal lies 60 meV per atom above another structure of this formula, one built by analogy with a form of Ca₂NdNbO₆, in space group Pc.", "In a wide-gap oxide of Ti, V, Nb, Ta, Mo or W, the gap in r²SCAN is typically 0 to 15% below the measured edge of absorption, by our tests."], "structure": {"cell": {"a": 5.771, "c": 14.967}, "sites": [["Ca", "3a", 0, 0, 0], ["Ca", "3a", 0, 0, 0.4956], ["La", "3a", 0, 0, 0.2241], ["Nb", "3a", 0, 0, 0.71], ["O", "9b", 0.0163, 0.3926, 0.4383], ["O", "9b", 0.066, 0.6712, 0.2839]], "relaxed_in": "r²SCAN", "starting_structure": "a calculated one from the Alexandria database"}, "values": {"conductivity_W_per_m_K": 3.3, "conductivity_by_axis_W_per_m_K": {"a": 3.5, "b": 3.5, "c": 3.0}, "isotopically_pure_conductivity_W_per_m_K": 3.3, "conductivity_in_100_nm_grains_W_per_m_K": 2.2, "conductivity_by_axis_within_one_100_nm_grain_W_per_m_K": {"a": 2.3, "b": 2.3, "c": 2.0}, "frequency_below_which_heat_is_carried_in_100_nm_grains_cm-1": {"50%": 58, "90%": 222}, "percent_of_heat_by_the_lowest_three_branches_in_100_nm_grains": 78, "lattice_thermal_diffusivity_mm2_per_s": 1.4, "isochoric_heat_capacity_MJ_per_m3_K": 2.33, "heat_carriers": {"median_free_path_nm": 48, "median_speed_km_per_s": 3.1, "median_lifetime_ps": 11, "percent_of_heat_capacity_that_carries_half_the_heat": 0.38}, "frequency_below_which_heat_is_carried_cm-1": {"50%": 47, "90%": 154}, "percent_of_heat_by_frequency_cm-1": {"0 to 50": 53, "50 to 100": 32, "100 to 150": 4, "150 to 200": 3, "200 to 250": 2, "250 to 300": 1, "over 300": 5}, "percent_of_heat_by_branch": {"1": 24, "2": 33, "3": 29, "4": 1, "5": 2, "6": 1, "7 to 30": 10}, "modes_that_carry_the_most_heat": [{"branch": 3, "at": "q = (1/11, 0, 0)", "equivalent_wavevectors": 6, "frequency_cm-1": 41, "speed_km_per_s": 6.6, "lifetime_ps": 28, "percent_of_heat": 10.2}, {"branch": 2, "at": "q = (1/11, 0, 0)", "equivalent_wavevectors": 6, "frequency_cm-1": 23, "speed_km_per_s": 3.8, "lifetime_ps": 54, "percent_of_heat": 6.5}, {"branch": 3, "at": "q = (0, 0, 1/3)", "equivalent_wavevectors": 2, "frequency_cm-1": 41, "speed_km_per_s": 5.3, "lifetime_ps": 34, "percent_of_heat": 3.9}, {"branch": 1, "at": "q = (1/11, 0, 0)", "equivalent_wavevectors": 6, "frequency_cm-1": 17, "speed_km_per_s": 2.9, "lifetime_ps": 52, "percent_of_heat": 3.6}, {"branch": 2, "at": "q = (0, 1/11, 1/3)", "equivalent_wavevectors": 6, "frequency_cm-1": 33, "speed_km_per_s": 3.6, "lifetime_ps": 30, "percent_of_heat": 3.4}, {"branch": 2, "at": "q = (1/11, 0, 1/3)", "equivalent_wavevectors": 6, "frequency_cm-1": 31, "speed_km_per_s": 3.2, "lifetime_ps": 32, "percent_of_heat": 3.0}, {"branch": 3, "at": "q = (1/11, 0, 1/3)", "equivalent_wavevectors": 6, "frequency_cm-1": 58, "speed_km_per_s": 5.8, "lifetime_ps": 9.7, "percent_of_heat": 2.9}, {"branch": 1, "at": "q = (0, 1/11, 1/3)", "equivalent_wavevectors": 6, "frequency_cm-1": 29, "speed_km_per_s": 3.1, "lifetime_ps": 33, "percent_of_heat": 2.8}], "heat_capacity_weighted_anharmonic_linewidth_percent_of_frequency": 2.9, "cubic_forces_at_classical_thermal_displacements_percent_of_harmonic": 17, "four_phonon_percent_of_heat_carrying_phonons_scattering": 4, "tunnelling_percent_of_conductivity": 11}, "ground_state": {"method": "r²SCAN", "program": "dft", "energy_above_hull_meV_per_atom": 60, "magnetic_order": "none"}, "notes_on_the_results": {"notes": ["The conductivity would be 4% higher without four-phonon scattering, and unchanged in the relaxation-time approximation.", "Our own correction for the longest sound waves, which phono3py's mesh samples poorly, gives 15% of the conductivity.", "The grains' walls are taken to scatter every phonon. The conductivity in grains includes 0.35 W/(m K) of tunnelling, which was calculated again with the walls' scattering added to the modes' widths. The values by axis within one grain include tunnelling.", "Tunnelling isn't calculated again for the mean values without four-phonon scattering and with one isotope of each element, but is held at 0.35 W/(m K).", "By the fitted force constants, the lowest optical mode at Γ is 132 cm⁻¹, moving the atoms mostly along c, with 54% of its kinetic energy on La, 23% on O (14% on O2), 13% on Nb and 11% on Ca; and the lowest mode of the waves that double the cell, at q = (1/2, 0, 1/2), is 42 cm⁻¹, with 43% of its kinetic energy on La, 34% on O (22% on O2 and 12% on O1) and 14% on Ca. A mode can be low because its atoms are heavy, so these shares needn't show which atom is held most loosely.", "A separate calculation of its harmonic spectrum, by frozen waves, found no imaginary mode at its own wavevectors."]}, "run_times": {"this_property": ["Drawing of randomly displaced supercells: 2 s on 4 vCPUs (AMD EPYC).", "r²SCAN single point, 132 runs: from 8 s (30 atoms, 6 k-points) to 33 s (40 atoms, 12 k-points) on 4 vCPUs (AMD EPYC), summing to 43 min.", "r²SCAN single point, 14 runs (50 atoms): from 8 s to 10 s (both of those: 2×2×2 k-mesh) on 16 vCPUs (AMD EPYC), summing to 2.1 min.", "r²SCAN DFPT permittivity and Born charges with their ground state (10 atoms, 4×4×4 k-mesh, further k-points of its own for the field's response): 9 s on 16 vCPUs (AMD EPYC).", "phono3py and FourPhonon, phonon Boltzmann transport with three-phonon scattering and randomly sampled four-phonon processes, after a fit of force constants to given forces (10 atoms, 1,089 three-phonon q-points): 4.3 min on 16 vCPUs (AMD EPYC).", "Together these used 4.6 vCPU-hours."]}}